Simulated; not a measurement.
{"formula": "BiI3", "space_group": "R-3", "property": "point defect", "of": {"defect": "interstitial Bi"}, "method": {"name": "DD-RSH-CAM supercell at one k-point, with the atoms held where r²SCAN+rVV10 left them after a search in PBEsol, and corrected for its size", "program": "VASP 6.6.1, with our DFT code for the band gap and the permittivities, and pydefect 0.10.1 for the correction"}, "notes": ["Charges from +3 to −1 were calculated, in a supercell of 48 atoms whose images lie 13.5 Å apart. There, at one mean-value k-point, away from Γ, VASP relaxed 25 defect structures with PBEsol, and then, with r²SCAN+rVV10, the best at each charge that the defect held. A relaxation stops, often at its first step in the second functional, once it is predicted to gain under 4 meV more in the first or 8 meV in the second, and that gain is counted. One that runs out of steps may have up to 50 meV left. The size correction (after Kumagai and Oba) uses a static permittivity of 6.1 to 16.1 by axis.", "Only the nearest neighbours are listed, so longer bonds may be left out.", "The remaining notes are on the crystal's structure and ground state.", "Without spin–orbit coupling, the gap in r²SCAN+rVV10 of a compound of Pb, Bi or Po can be far wider than the real one, as it is in PbTe and Bi₂Te₃.", "With spin–orbit coupling a gap in r²SCAN+rVV10 is usually too narrow, so it needn't be nearer the real one than the gap without."], "caution": "Some of these results are doubtful; see the notes after them.", "structure": {"cell": {"a": 7.55, "c": 20.871}, "sites": [["Bi", "6c", 0, 0, 0.1666], ["I", "18f", 0.0033, 0.3353, 0.9198]], "relaxed_in": "r²SCAN+rVV10", "starting_structure": "a measured one from the Crystallography Open Database"}, "values": {"host_band_gap_eV": 3.51, "stable_charges": [3, -1], "further_charges_may_be_stable": true, "transition_levels": [{"charges": "+3/-1", "above_valence_band_eV": 2.06, "below_conduction_band_eV": 1.45}]}, "ground_state": {"method": "r²SCAN+rVV10", "program": "our DFT code", "energy_above_hull_meV_per_atom": 0, "magnetic_order": "none"}, "notes_on_the_results": {"notes": ["VASP then ran DD-RSH-CAM on five of the defect's structures and on the perfect cell, with the atoms held. Those are the states that were stable in r²SCAN or might become so, and the hybrid hasn't tested any other charge. The valence-band top is the perfect cell's highest level, moved by r²SCAN's step from its k-point to the true top, and the gap of 3.5 eV is DD-RSH-CAM's by our DFT code. These values leave out spin–orbit coupling, which narrows the ground state's gap by 1.22 eV. DD-RSH-CAM's share of exact exchange falls from 100% at short range to 16% at long range, which is the inverse of the crystal's electronic permittivity, and is half way between at 0.4 Å.", "As the Fermi level rises through the gap, the defect's charge goes from +3 to −1. (+3/−1) lies 2.06 eV above the valence-band top and 1.45 eV below the conduction-band bottom. It takes more than one electron at once (negative U), and there the charge +2 lies 0.15 eV higher, +1 lies 0.25 eV higher and 0 lies 0.42 eV higher.", "Counting from the valence-band top, the study from r²SCAN+rVV10's energies, in HSE06's gap of 3.1 eV, has (+3/−1) at 1.80 eV. That puts (+3/−1) 1.28 eV below HSE06's conduction-band bottom.", "At a charge of +3, it has 6 I at 3.14 Å. At a charge of −1, it has 1 I at 2.77 Å and 2 Bi at 3.05 Å, and one I atom has moved 1.8 Å away from it.", "At a charge of −1 at least one starting structure didn't settle, or rearranged the whole cell, and is left out. The search stops at a charge of +3, though the defect has more electrons to lose. So a level may be missing where the Fermi level is low."], "on_the_method": {"known_error": "This sort of defect wasn't checked systematically, but donors' levels deeper than 0.1 eV were 0.4 eV from measured ones on average, and anion vacancies' 0.2 eV."}}, "run_times": {"this_property": ["Our DFT code, r²SCAN DFPT permittivity and Born charges with their ground state (8 atoms, 4×4×4 k-mesh, further k-points of its own for the field's response): 15 s on 16 vCPUs (AMD EPYC).", "Our DFT code, RPA@r²SCAN dielectric matrix at one q-point with its ground state (8 atoms, 1 k-point, 1,433 empty bands, 150 eV screening cutoff): 15 s on 16 vCPUs (AMD EPYC).", "Our DFT code, DD-RSH-CAM single point (8 atoms, 3×3×3 k-mesh): 24 s on 16 vCPUs (AMD EPYC).", "Our DFT code, DD-RSH-CAM's screened stand-in single point with band energies (8 atoms, 3×3×3 k-mesh, bands at 4 k-points): 97 s on 16 vCPUs (Intel Xeon).", "Our DFT code, r²SCAN single point, 2 runs (8 atoms): 5 s (3×3×3 k-mesh) and 10 s (5×5×5 k-mesh) on 4 vCPUs (AMD EPYC).", "Our DFT code, r²SCAN single point with band energies, 3 runs (8 atoms, 3×3×3 k-mesh): from 9 s (bands at 25 k-points) to 12 s (bands at 52 k-points) on 4 vCPUs (AMD EPYC), summing to 32 s.", "Our DFT code, HSE06 single point with band energies (8 atoms, 3×3×3 k-mesh, bands at 4 k-points): 55 s on 16 vCPUs (AMD EPYC).", "Our DFT code, r²SCAN single point with band energies (8 atoms, 4×4×4 k-mesh, bands at 4 k-points): 13 s on 4 vCPUs (AMD EPYC).", "Our DFT code, r²SCAN DFPT Γ-point phonons, permittivity and Born charges with their ground state (8 atoms, 4×4×4 k-mesh, further k-points of its own for the field's response): 80 s on 4 vCPUs (AMD EPYC 9R45).", "pydefect, finite-size charge corrections, 31 runs: 2 to 3 s each on 4 vCPUs, summing to 66 s.", "Its runs, timed or not, include those on the perfect crystal, and the semilocal search for the defect's structures."]}}